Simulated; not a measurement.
{"material": "amorphous Al₀.₉Sn₀.₁O₁.₅₅ on GaN", "family": "amorphous insulators on GaN and silicon carbide", "design": {"channel": "GaN", "host": "Al", "guest": "Sn", "share": 0.1, "nitrogen": 0}, "what": "one periodic stack of amorphous Al₀.₉Sn₀.₁O₁.₅₅ and GaN(0001), with two interfaces", "formula": "Al46Ga120Sn5H18N120O88", "method": "Quenched from the melt with the learned potential PET-MAD, and partly relaxed in r²SCAN with the channel's inner planes held. The barriers use this stack's line-up, HSE06 edges for the channel, and dielectric-dependent PBE0 edges for the vibrating glass. The channel is two mirrored halves, whose backs are capped with hydrogen and face each other across a gap.", "check_against_measurements": {"summary": "Barriers for holes were compared with 18 photoemission values from three groups, mostly of simple oxides on GaN. A change of insulator within one group's values was 0.63 eV off, against 1.03 eV for predicting no change, but among the metal oxides alone it was hardly better than predicting no change. Barriers for electrons failed the same check (1.6 eV off, no better than no change), and oxynitrides, the interface's own dipole and the other properties are unchecked.", "properties": {"barrier for holes": {"bar": "missed, with an error in a change of 0.63 eV, where 0.5 was allowed and predicting no change gives 1.03", "least_change_taken_as_resolved": "0.65 eV"}}, "failed": {"barrier for electrons": "an error in a change of 1.63 eV, against a bar of 0.50 and 1.60 for predicting no change"}}, "known_limit": "Against 12 measured cases on GaN and SiC, ten of this method's conduction edges were within about 0.8 eV, as often high as low. MgO's was about 3 eV too low, and that of an oxide of Al and Ti 1.5 eV too high. So a change in the barrier for electrons between insulators was no better than predicting none.", "caveats": ["By our own rule, a cell is partly crystallised if its cations' strongest Bragg peak is over half a perfect crystal's. Glassy ones have 0.15 to 0.4 of it, and some lie between.", "The hybrid's gaps of these glasses can miss those of real films by about 2 eV either way. Silica's is 9.9 eV against a measured 8.9 (Afanas'ev and Stesmans, 2000), and MgO's barriers on GaN are 2.3 eV for holes and 0.1 for electrons, against a measured 1.2 and 2.8 (Supardan and colleagues, 2019)."], "against_photoemission": "This very pair wasn't compared. In the check's Al₂O₃ on GaN, the insulator's conduction edge over the channel's valence edge is 0.13 eV above the median of 3 series of measurements (whose values span 0.8 eV), and the barrier for holes is within 0.1 eV of the median of 2 series of measurements (whose values span 0.8 eV). This design may miss by another amount.", "quench_ps": 13.8, "partly_crystallised": false, "strongest_bragg_peak_of_the_cations": 0.18, "barriers_ev": {"electrons": 1.352, "holes": 1.525}, "r2scan_gap_at_one_k_point_ev": 0.401, "largest_force_left_ev_angstrom": 0.079, "structure_from_learned_potential": {"lattice_angstrom": [[9.567, 5.524, 0.0], [-9.567, 5.524, 0.0], [0.0, 0.0, 47.595]], "sites_fractional": [["Ga", 0.002, 0.5024, 0.5919], ["Ga", 0.1722, 0.8363, 0.5915], ["Ga", 0.0023, 0.0047, 0.5888], ["Ga", 0.1693, 0.3351, 0.5905], ["Ga", 0.3359, 0.6653, 0.5891], ["Ga", 0.3334, 0.1648, 0.5887], ["Ga", 0.5035, 0.4977, 0.5867], ["Ga", 0.6658, 0.826, 0.5875], ["Ga", 0.501, 0.9943, 0.5888], ["Ga", 0.669, 0.3341, 0.5888], ["Ga", 0.8403, 0.6689, 0.5894], ["Ga", 0.831, 0.1686, 0.5899], ["N", 0.1691, 0.669, 0.5771], ["N", 0.3366, 0.9995, 0.576], ["N", 0.1688, 0.17, 0.5756], ["N", 0.3345, 0.4972, 0.5759], ["N", 0.5014, 0.8297, 0.5746], ["N", 0.5012, 0.3295, 0.5749], ["N", 0.6708, 0.6639, 0.5743], ["N", 0.8323, 0.0003, 0.577], ["N", 0.666, 0.165, 0.5761], ["N", 0.8358, 0.4998, 0.5762], ["N", 0.0072, 0.8391, 0.5767], ["N", 0.0012, 0.3339, 0.5771], ["Ga", 0.1666, 0.6672, 0.5357], ["Ga", 0.3334, 0.9995, 0.5351], ["Ga", 0.1673, 0.1678, 0.5348], ["Ga", 0.333, 0.4994, 0.5348], ["Ga", 0.4998, 0.8326, 0.5344], ["Ga", 0.5002, 0.3323, 0.5344], ["Ga", 0.6676, 0.6663, 0.5342], ["Ga", 0.8333, 0.0004, 0.5352], ["Ga", 0.6665, 0.1663, 0.535], ["Ga", 0.834, 0.5001, 0.5353], ["Ga", 0.0015, 0.8341, 0.5354], ["Ga", 0.0004, 0.334, 0.5357], ["N", 0.0, 0.5, 0.5215], ["N", 0.1667, 0.8333, 0.5215], ["N", 0.0, 0.0, 0.5215], ["N", 0.1667, 0.3333, 0.5215], ["N", 0.3333, 0.6667, 0.5215], ["N", 0.3333, 0.1667, 0.5215], ["N", 0.5, 0.5, 0.5215], ["N", 0.6667, 0.8333, 0.5215], ["N", 0.5, 0.0, 0.5215], ["N", 0.6667, 0.3333, 0.5215], ["N", 0.8333, 0.6667, 0.5215], ["N", 0.8333, 0.1667, 0.5215], ["Ga", 0.0, 0.5, 0.4804], ["Ga", 0.1667, 0.8333, 0.4804], ["Ga", 0.0, 0.0, 0.4804], ["Ga", 0.1667, 0.3333, 0.4804], ["Ga", 0.3333, 0.6667, 0.4804], ["Ga", 0.3333, 0.1667, 0.4804], ["Ga", 0.5, 0.5, 0.4804], ["Ga", 0.6667, 0.8333, 0.4804], ["Ga", 0.5, 0.0, 0.4804], ["Ga", 0.6667, 0.3333, 0.4804], ["Ga", 0.8333, 0.6667, 0.4804], ["Ga", 0.8333, 0.1667, 0.4804], ["N", 0.1667, 0.6667, 0.4669], ["N", 0.3333, 1.0, 0.4669], ["N", 0.1667, 0.1667, 0.4669], ["N", 0.3333, 0.5, 0.4669], ["N", 0.5, 0.8333, 0.4669], ["N", 0.5, 0.3333, 0.4669], ["N", 0.6667, 0.6667, 0.4669], ["N", 0.8333, 1.0, 0.4669], ["N", 0.6667, 0.1667, 0.4669], ["N", 0.8333, 0.5, 0.4669], ["N", 0.0, 0.8333, 0.4669], ["N", 1.0, 0.3333, 0.4669], ["Ga", 0.1667, 0.6667, 0.4258], ["Ga", 0.3333, 1.0, 0.4258], ["Ga", 0.1667, 0.1667, 0.4258], ["Ga", 0.3333, 0.5, 0.4258], ["Ga", 0.5, 0.8333, 0.4258], ["Ga", 0.5, 0.3333, 0.4258], ["Ga", 0.6667, 0.6667, 0.4258], ["Ga", 0.8333, 1.0, 0.4258], ["Ga", 0.6667, 0.1667, 0.4258], ["Ga", 0.8333, 0.5, 0.4258], ["Ga", 0.0, 0.8333, 0.4258], ["Ga", 1.0, 0.3333, 0.4258], ["N", 0.0, 0.5, 0.4124], ["N", 0.1667, 0.8333, 0.4124], ["N", 0.0, 0.0, 0.4124], ["N", 0.1667, 0.3333, 0.4124], ["N", 0.3333, 0.6667, 0.4124], ["N", 0.3333, 0.1667, 0.4124], ["N", 0.5, 0.5, 0.4124], ["N", 0.6667, 0.8333, 0.4124], ["N", 0.5, 0.0, 0.4124], ["N", 0.6667, 0.3333, 0.4124], ["N", 0.8333, 0.6667, 0.4124], ["N", 0.8333, 0.1667, 0.4124], ["Ga", 0.0, 0.5, 0.3712], ["Ga", 0.1667, 0.8333, 0.3712], ["Ga", 0.0, 0.0, 0.3712], ["Ga", 0.1667, 0.3333, 0.3712], ["Ga", 0.3333, 0.6667, 0.3712], ["Ga", 0.3333, 0.1667, 0.3712], ["Ga", 0.5, 0.5, 0.3712], ["Ga", 0.6667, 0.8333, 0.3712], ["Ga", 0.5, 0.0, 0.3712], ["Ga", 0.6667, 0.3333, 0.3712], ["Ga", 0.8333, 0.6667, 0.3712], ["Ga", 0.8333, 0.1667, 0.3712], ["N", 0.1667, 0.6667, 0.3578], ["N", 0.3333, 1.0, 0.3578], ["N", 0.1667, 0.1667, 0.3578], ["N", 0.3333, 0.5, 0.3578], ["N", 0.5, 0.8333, 0.3578], ["N", 0.5, 0.3333, 0.3578], ["N", 0.6667, 0.6667, 0.3578], ["N", 0.8333, 1.0, 0.3578], ["N", 0.6667, 0.1667, 0.3578], ["N", 0.8333, 0.5, 0.3578], ["N", 0.0, 0.8333, 0.3578], ["N", 1.0, 0.3333, 0.3578], ["H", 0.3333, 1.0, 0.3364], ["H", 0.1667, 0.1667, 0.3364], ["H", 0.3333, 0.5, 0.3364], ["H", 0.5, 0.8333, 0.3364], ["H", 0.6667, 0.6667, 0.3364], ["H", 0.6667, 0.1667, 0.3364], ["H", 0.8333, 0.5, 0.3364], ["H", 0.0, 0.8333, 0.3364], ["H", 1.0, 0.3333, 0.3364], ["Ga", 0.0055, 0.5008, 0.0019], ["Ga", 0.1692, 0.8313, 0.998], ["Ga", 0.9919, 0.993, 0.9981], ["Ga", 0.1717, 0.333, 0.9992], ["Ga", 0.3355, 0.6667, 0.002], ["Ga", 0.3375, 0.1643, 0.9971], ["Ga", 0.5034, 0.5014, 0.0013], ["Ga", 0.6656, 0.8394, 0.003], ["Ga", 0.4986, 0.0005, 0.9999], ["Ga", 0.668, 0.3258, 0.9986], ["Ga", 0.8356, 0.6624, 0.0015], ["Ga", 0.8463, 0.1723, 0.9988], ["N", 0.1691, 0.6668, 0.0142], ["N", 0.3288, 0.9984, 0.0136], ["N", 0.1628, 0.1603, 0.0114], ["N", 0.3351, 0.4986, 0.0144], ["N", 0.4973, 0.835, 0.0151], ["N", 0.5066, 0.334, 0.0128], ["N", 0.6707, 0.6703, 0.0133], ["N", 0.8354, 0.0031, 0.014], ["N", 0.6758, 0.1659, 0.0128], ["N", 0.8335, 0.4949, 0.0135], ["N", 0.0011, 0.8322, 0.0124], ["N", 0.0073, 0.3353, 0.0135], ["Ga", 0.1672, 0.6677, 0.0548], ["Ga", 0.3322, 0.9999, 0.054], ["Ga", 0.1662, 0.1652, 0.0531], ["Ga", 0.3329, 0.4994, 0.0549], ["Ga", 0.4992, 0.8342, 0.0554], ["Ga", 0.5008, 0.3325, 0.0539], ["Ga", 0.6671, 0.6669, 0.0547], ["Ga", 0.8347, 0.0014, 0.0547], ["Ga", 0.6682, 0.1666, 0.0539], ["Ga", 0.8326, 0.4985, 0.0546], ["Ga", 0.0013, 0.8343, 0.0538], ["Ga", 0.001, 0.333, 0.0545], ["N", 0.0, 0.5, 0.068], ["N", 0.1667, 0.8333, 0.068], ["N", 0.0, 0.0, 0.068], ["N", 0.1667, 0.3333, 0.068], ["N", 0.3333, 0.6667, 0.068], ["N", 0.3333, 0.1667, 0.068], ["N", 0.5, 0.5, 0.068], ["N", 0.6667, 0.8333, 0.068], ["N", 0.5, 0.0, 0.068], ["N", 0.6667, 0.3333, 0.068], ["N", 0.8333, 0.6667, 0.068], ["N", 0.8333, 0.1667, 0.068], ["Ga", 0.0, 0.5, 0.1091], ["Ga", 0.1667, 0.8333, 0.1091], ["Ga", 0.0, 0.0, 0.1091], ["Ga", 0.1667, 0.3333, 0.1091], ["Ga", 0.3333, 0.6667, 0.1091], ["Ga", 0.3333, 0.1667, 0.1091], ["Ga", 0.5, 0.5, 0.1091], ["Ga", 0.6667, 0.8333, 0.1091], ["Ga", 0.5, 0.0, 0.1091], ["Ga", 0.6667, 0.3333, 0.1091], ["Ga", 0.8333, 0.6667, 0.1091], ["Ga", 0.8333, 0.1667, 0.1091], ["N", 0.1667, 0.6667, 0.1226], ["N", 0.3333, 1.0, 0.1226], ["N", 0.1667, 0.1667, 0.1226], ["N", 0.3333, 0.5, 0.1226], ["N", 0.5, 0.8333, 0.1226], ["N", 0.5, 0.3333, 0.1226], ["N", 0.6667, 0.6667, 0.1226], ["N", 0.8333, 1.0, 0.1226], ["N", 0.6667, 0.1667, 0.1226], ["N", 0.8333, 0.5, 0.1226], ["N", 0.0, 0.8333, 0.1226], ["N", 1.0, 0.3333, 0.1226], ["Ga", 0.1667, 0.6667, 0.1637], ["Ga", 0.3333, 1.0, 0.1637], ["Ga", 0.1667, 0.1667, 0.1637], ["Ga", 0.3333, 0.5, 0.1637], ["Ga", 0.5, 0.8333, 0.1637], ["Ga", 0.5, 0.3333, 0.1637], ["Ga", 0.6667, 0.6667, 0.1637], ["Ga", 0.8333, 1.0, 0.1637], ["Ga", 0.6667, 0.1667, 0.1637], ["Ga", 0.8333, 0.5, 0.1637], ["Ga", 0.0, 0.8333, 0.1637], ["Ga", 1.0, 0.3333, 0.1637], ["N", 0.0, 0.5, 0.1772], ["N", 0.1667, 0.8333, 0.1772], ["N", 0.0, 0.0, 0.1772], ["N", 0.1667, 0.3333, 0.1772], ["N", 0.3333, 0.6667, 0.1772], ["N", 0.3333, 0.1667, 0.1772], ["N", 0.5, 0.5, 0.1772], ["N", 0.6667, 0.8333, 0.1772], ["N", 0.5, 0.0, 0.1772], ["N", 0.6667, 0.3333, 0.1772], ["N", 0.8333, 0.6667, 0.1772], ["N", 0.8333, 0.1667, 0.1772], ["Ga", 0.0, 0.5, 0.2183], ["Ga", 0.1667, 0.8333, 0.2183], ["Ga", 0.0, 0.0, 0.2183], ["Ga", 0.1667, 0.3333, 0.2183], ["Ga", 0.3333, 0.6667, 0.2183], ["Ga", 0.3333, 0.1667, 0.2183], ["Ga", 0.5, 0.5, 0.2183], ["Ga", 0.6667, 0.8333, 0.2183], ["Ga", 0.5, 0.0, 0.2183], ["Ga", 0.6667, 0.3333, 0.2183], ["Ga", 0.8333, 0.6667, 0.2183], ["Ga", 0.8333, 0.1667, 0.2183], ["N", 0.1667, 0.6667, 0.2317], ["N", 0.3333, 1.0, 0.2317], ["N", 0.1667, 0.1667, 0.2317], ["N", 0.3333, 0.5, 0.2317], ["N", 0.5, 0.8333, 0.2317], ["N", 0.5, 0.3333, 0.2317], ["N", 0.6667, 0.6667, 0.2317], ["N", 0.8333, 1.0, 0.2317], ["N", 0.6667, 0.1667, 0.2317], ["N", 0.8333, 0.5, 0.2317], ["N", 0.0, 0.8333, 0.2317], ["N", 1.0, 0.3333, 0.2317], ["H", 0.3333, 1.0, 0.2532], ["H", 0.1667, 0.1667, 0.2532], ["H", 0.3333, 0.5, 0.2532], ["H", 0.5, 0.8333, 0.2532], ["H", 0.6667, 0.6667, 0.2532], ["H", 0.6667, 0.1667, 0.2532], ["H", 0.8333, 0.5, 0.2532], ["H", 0.0, 0.8333, 0.2532], ["H", 1.0, 0.3333, 0.2532], ["O", 0.1585, 0.3459, 0.6308], ["Al", 0.0466, 0.2891, 0.9344], ["O", 0.1457, 0.9251, 0.7768], ["O", 0.8992, 0.2658, 0.903], ["O", 0.1145, 0.7186, 0.8188], ["Al", 0.8492, 0.4922, 0.9473], ["Al", 0.5029, 0.3327, 0.7949], ["O", 0.8327, 0.1845, 0.6298], ["Al", 0.2388, 0.9887, 0.7466], ["O", 0.8072, 0.9415, 0.7262], ["O", 0.8384, 0.9984, 0.9068], ["Al", 0.805, 0.58, 0.7807], ["Sn", 0.1238, 0.9814, 0.6517], ["Al", 0.2743, 0.5131, 0.6508], ["O", 0.7807, 0.1708, 0.7267], ["O", 0.8383, 0.6373, 0.9618], ["O", 0.5975, 0.5762, 0.8686], ["Al", 0.1251, 0.7621, 0.784], ["Al", 0.7823, 0.9968, 0.9448], ["Al", 0.4217, 0.1748, 0.6949], ["O", 0.2474, 0.7174, 0.902], ["Al", 0.518, 0.8141, 0.645], ["Al", 0.188, 0.4897, 0.7125], ["O", 0.5556, 0.7858, 0.7725], ["O", 0.0043, 0.5006, 0.9625], ["O", 0.0293, 0.4812, 0.7232], ["O", 0.4711, 0.9032, 0.8144], ["O", 0.2895, 0.138, 0.7239], ["O", 0.8366, 0.6932, 0.6267], ["O", 0.7977, 0.4573, 0.7242], ["O", 0.5019, 0.4237, 0.7258], ["Al", 0.9938, 0.1956, 0.644], ["O", 0.4037, 0.819, 0.6713], ["O", 0.6556, 0.0873, 0.77], ["Sn", 0.4627, 0.577, 0.8389], ["O", 0.6445, 0.792, 0.8277], ["O", 0.8645, 0.717, 0.7213], ["O", 0.485, 0.0573, 0.9657], ["O", 0.0016, 0.5161, 0.6291], ["Al", 0.5048, 0.0388, 0.7899], ["Al", 0.9936, 0.4426, 0.8929], ["Al", 0.4968, 0.7732, 0.7004], ["Al", 0.8308, 0.967, 0.6883], ["O", 0.4107, 0.0198, 0.7583], ["O", 0.3492, 0.6815, 0.9627], ["O", 0.1758, 0.8167, 0.7279], ["O", 0.5586, 0.2139, 0.7205], ["Al", 0.8751, 0.6463, 0.8964], ["O", 0.8331, 0.9926, 0.7824], ["O", 0.9001, 0.1719, 0.9599], ["Al", 0.565, 0.3492, 0.8954], ["Al", 0.0004, 0.0063, 0.9004], ["O", 0.1916, 0.3537, 0.9601], ["O", 0.6399, 0.0454, 0.8635], ["Al", 0.5561, 0.8752, 0.8433], ["O", 0.9432, 0.8846, 0.6748], ["O", 0.44, 0.626, 0.9143], ["O", 0.908, 0.9357, 0.9607], ["O", 0.7076, 0.3289, 0.9584], ["Al", 0.5124, 0.6962, 0.948], ["O", 0.501, 0.955, 0.6266], ["O", 0.5311, 0.4845, 0.6253], ["O", 0.3559, 0.6558, 0.6271], ["Al", 0.5804, 0.0819, 0.736], ["O", 0.8731, 0.6492, 0.8609], ["O", 0.546, 0.4604, 0.8219], ["Al", 0.706, 0.8264, 0.7917], ["Al", 0.4935, 0.3195, 0.6406], ["O", 0.2221, 0.3642, 0.7251], ["O", 0.1137, 0.1865, 0.9167], ["O", 0.4662, 0.3334, 0.6763], ["O", 0.4844, 0.527, 0.963], ["Al", 0.3528, 0.362, 0.9479], ["O", 0.6691, 0.0527, 0.928], ["O", 0.6785, 0.7255, 0.9297], ["Al", 0.4028, 0.7335, 0.791], ["O", 0.7, 0.5191, 0.9101], ["O", 0.4395, 0.7263, 0.8627], ["O", 0.4997, 0.9115, 0.7225], ["O", 0.2957, 0.4515, 0.8685], ["O", 0.5428, 0.1286, 0.6683], ["O", 0.005, 0.491, 0.8592], ["O", 0.1524, 0.8004, 0.9601], ["Al", 0.5974, 0.1555, 0.9401], ["O", 0.6759, 0.3694, 0.8633], ["O", 0.2873, 0.0192, 0.6758], ["Sn", 0.5462, 0.1694, 0.8543], ["Al", 0.5752, 0.5861, 0.9057], ["Al", 0.6277, 0.381, 0.7358], ["Al", 0.9777, 0.602, 0.8378], ["Al", 0.8679, 0.7034, 0.6843], ["O", 0.3613, 0.2837, 0.7743], ["O", 0.9826, 0.6373, 0.6847], ["O", 0.1442, 0.4899, 0.6751], ["O", 0.6467, 0.3115, 0.6281], ["O", 0.3263, 0.6597, 0.7184], ["O", 0.4289, 0.3827, 0.9124], ["O", 0.6535, 0.412, 0.7723], ["Al", 0.998, 0.5097, 0.6648], ["Al", 0.7898, 0.0535, 0.7533], ["O", 0.6532, 0.8767, 0.6752], ["O", 0.9416, 0.5494, 0.9142], ["O", 0.8192, 0.5412, 0.8159], ["O", 0.025, 0.0573, 0.6276], ["O", 0.6363, 0.8613, 0.9653], ["Al", 0.671, 0.647, 0.6387], ["Al", 0.325, 0.3049, 0.7396], ["O", 0.3367, 0.1775, 0.6274], ["O", 0.4145, 0.2361, 0.8697], ["O", 0.5894, 0.6862, 0.7157], ["O", 0.5137, 0.1786, 0.8124], ["Al", 0.5262, 0.5237, 0.6942], ["Al", 0.7036, 0.5243, 0.8444], ["Al", 0.3957, 0.9618, 0.6563], ["O", 0.9691, 0.6337, 0.7652], ["O", 0.945, 0.8204, 0.9107], ["Al", 0.8588, 0.3428, 0.7136], ["O", 0.1047, 0.0714, 0.8704], ["O", 0.6359, 0.7782, 0.6254], ["O", 0.3537, 0.2203, 0.9614], ["Al", 0.7436, 0.7602, 0.7366], ["O", 0.6906, 0.6053, 0.6736], ["O", 0.2742, 0.7434, 0.7716], ["Al", 0.846, 0.7778, 0.9426], ["Al", 0.7572, 0.0989, 0.8957], ["Al", 0.3228, 0.7973, 0.7359], ["O", 0.5721, 0.2033, 0.9065], ["Sn", 0.2519, 0.2603, 0.8823], ["Al", 0.7123, 0.2272, 0.6516], ["O", 0.7521, 0.7084, 0.7733], ["Al", 0.3163, 0.6143, 0.8892], ["Sn", 0.1811, 0.6603, 0.9402], ["O", 0.1991, 0.8776, 0.6302], ["O", 0.4227, 0.5683, 0.6726], ["Al", 0.9817, 0.6329, 0.7266], ["O", 0.8438, 0.3438, 0.6756], ["O", 0.95, 0.1342, 0.6772], ["O", 0.3472, 0.5811, 0.8096], ["O", 0.1349, 0.4618, 0.9156]]}, "structure_after_r2scan": {"lattice_angstrom": [[9.567, 5.524, 0.0], [-9.567, 5.524, 0.0], [0.0, 0.0, 47.595]], "sites_fractional": [["Ga", 0.0002, 0.5024, 0.5921], ["Ga", 0.1697, 0.8365, 0.5914], ["Ga", 0.001, 0.0048, 0.589], ["Ga", 0.1674, 0.3348, 0.5908], ["Ga", 0.3341, 0.6654, 0.5893], ["Ga", 0.3326, 0.1655, 0.5888], ["Ga", 0.5022, 0.4975, 0.5868], ["Ga", 0.6639, 0.8264, 0.5878], ["Ga", 0.4988, 0.9942, 0.589], ["Ga", 0.6676, 0.334, 0.5891], ["Ga", 0.8384, 0.6694, 0.5896], ["Ga", 0.8294, 0.1688, 0.5901], ["N", 0.1675, 0.669, 0.5772], ["N", 0.335, 0.9995, 0.5761], ["N", 0.1674, 0.1701, 0.5758], ["N", 0.333, 0.4971, 0.5762], ["N", 0.4998, 0.8299, 0.5748], ["N", 0.5007, 0.3301, 0.5749], ["N", 0.6692, 0.6645, 0.5744], ["N", 0.831, 0.0005, 0.5772], ["N", 0.6644, 0.1649, 0.5763], ["N", 0.8344, 0.5003, 0.5764], ["N", 0.005, 0.8392, 0.5767], ["N", 0.9998, 0.334, 0.5772], ["Ga", 0.1664, 0.6672, 0.5359], ["Ga", 0.3333, 0.9995, 0.5352], ["Ga", 0.1672, 0.1679, 0.535], ["Ga", 0.3327, 0.4993, 0.535], ["Ga", 0.4996, 0.8327, 0.5345], ["Ga", 0.5002, 0.3325, 0.5345], ["Ga", 0.6675, 0.6664, 0.5343], ["Ga", 0.8331, 0.0004, 0.5353], ["Ga", 0.6663, 0.1664, 0.5351], ["Ga", 0.8338, 0.5002, 0.5355], ["Ga", 0.0012, 0.8341, 0.5354], ["Ga", 0.0003, 0.3341, 0.5358], ["N", 0.0, 0.5, 0.5215], ["N", 0.1667, 0.8333, 0.5215], ["N", 0.0, 0.0, 0.5215], ["N", 0.1667, 0.3333, 0.5215], ["N", 0.3333, 0.6667, 0.5215], ["N", 0.3333, 0.1667, 0.5215], ["N", 0.5, 0.5, 0.5215], ["N", 0.6667, 0.8333, 0.5215], ["N", 0.5, 0.0, 0.5215], ["N", 0.6667, 0.3333, 0.5215], ["N", 0.8333, 0.6667, 0.5215], ["N", 0.8333, 0.1667, 0.5215], ["Ga", 0.0, 0.5, 0.4804], ["Ga", 0.1667, 0.8333, 0.4804], ["Ga", 0.0, 0.0, 0.4804], ["Ga", 0.1667, 0.3333, 0.4804], ["Ga", 0.3333, 0.6667, 0.4804], ["Ga", 0.3333, 0.1667, 0.4804], ["Ga", 0.5, 0.5, 0.4804], ["Ga", 0.6667, 0.8333, 0.4804], ["Ga", 0.5, 0.0, 0.4804], ["Ga", 0.6667, 0.3333, 0.4804], ["Ga", 0.8333, 0.6667, 0.4804], ["Ga", 0.8333, 0.1667, 0.4804], ["N", 0.1667, 0.6667, 0.4669], ["N", 0.3333, 1.0, 0.4669], ["N", 0.1667, 0.1667, 0.4669], ["N", 0.3333, 0.5, 0.4669], ["N", 0.5, 0.8333, 0.4669], ["N", 0.5, 0.3333, 0.4669], ["N", 0.6667, 0.6667, 0.4669], ["N", 0.8333, 1.0, 0.4669], ["N", 0.6667, 0.1667, 0.4669], ["N", 0.8333, 0.5, 0.4669], ["N", 0.0, 0.8333, 0.4669], ["N", 1.0, 0.3333, 0.4669], ["Ga", 0.1667, 0.6667, 0.4258], ["Ga", 0.3333, 1.0, 0.4258], ["Ga", 0.1667, 0.1667, 0.4258], ["Ga", 0.3333, 0.5, 0.4258], ["Ga", 0.5, 0.8333, 0.4258], ["Ga", 0.5, 0.3333, 0.4258], ["Ga", 0.6667, 0.6667, 0.4258], ["Ga", 0.8333, 1.0, 0.4258], ["Ga", 0.6667, 0.1667, 0.4258], ["Ga", 0.8333, 0.5, 0.4258], ["Ga", 0.0, 0.8333, 0.4258], ["Ga", 1.0, 0.3333, 0.4258], ["N", 0.0, 0.5, 0.4124], ["N", 0.1667, 0.8333, 0.4124], ["N", 0.0, 0.0, 0.4124], ["N", 0.1667, 0.3333, 0.4124], ["N", 0.3333, 0.6667, 0.4124], ["N", 0.3333, 0.1667, 0.4124], ["N", 0.5, 0.5, 0.4124], ["N", 0.6667, 0.8333, 0.4124], ["N", 0.5, 0.0, 0.4124], ["N", 0.6667, 0.3333, 0.4124], ["N", 0.8333, 0.6667, 0.4124], ["N", 0.8333, 0.1667, 0.4124], ["Ga", 0.0, 0.5, 0.3712], ["Ga", 0.1667, 0.8333, 0.3712], ["Ga", 0.0, 0.0, 0.3712], ["Ga", 0.1667, 0.3333, 0.3712], ["Ga", 0.3333, 0.6667, 0.3712], ["Ga", 0.3333, 0.1667, 0.3712], ["Ga", 0.5, 0.5, 0.3712], ["Ga", 0.6667, 0.8333, 0.3712], ["Ga", 0.5, 0.0, 0.3712], ["Ga", 0.6667, 0.3333, 0.3712], ["Ga", 0.8333, 0.6667, 0.3712], ["Ga", 0.8333, 0.1667, 0.3712], ["N", 0.1667, 0.6667, 0.3578], ["N", 0.3333, 1.0, 0.3578], ["N", 0.1667, 0.1667, 0.3578], ["N", 0.3333, 0.5, 0.3578], ["N", 0.5, 0.8333, 0.3578], ["N", 0.5, 0.3333, 0.3578], ["N", 0.6667, 0.6667, 0.3578], ["N", 0.8333, 1.0, 0.3578], ["N", 0.6667, 0.1667, 0.3578], ["N", 0.8333, 0.5, 0.3578], ["N", 0.0, 0.8333, 0.3578], ["N", 1.0, 0.3333, 0.3578], ["H", 0.3333, 1.0, 0.3364], ["H", 0.1667, 0.1667, 0.3364], ["H", 0.3333, 0.5, 0.3364], ["H", 0.5, 0.8333, 0.3364], ["H", 0.6667, 0.6667, 0.3364], ["H", 0.6667, 0.1667, 0.3364], ["H", 0.8333, 0.5, 0.3364], ["H", 0.0, 0.8333, 0.3364], ["H", 1.0, 0.3333, 0.3364], ["Ga", 0.0036, 0.5016, 0.002], ["Ga", 0.1673, 0.8336, 0.9987], ["Ga", 0.9893, 0.9931, 0.998], ["Ga", 0.1696, 0.3338, 0.999], ["Ga", 0.3333, 0.6674, 0.0022], ["Ga", 0.3354, 0.1655, 0.9971], ["Ga", 0.5012, 0.5019, 0.0012], ["Ga", 0.6632, 0.8398, 0.0029], ["Ga", 0.4963, 0.0014, 0.9999], ["Ga", 0.6662, 0.3266, 0.9989], ["Ga", 0.8336, 0.6633, 0.0015], ["Ga", 0.8443, 0.1728, 0.9988], ["N", 0.1671, 0.6679, 0.0142], ["N", 0.3278, 0.0002, 0.0138], ["N", 0.1606, 0.1611, 0.0112], ["N", 0.333, 0.4991, 0.0144], ["N", 0.4952, 0.8358, 0.0152], ["N", 0.5048, 0.3349, 0.0128], ["N", 0.6688, 0.6709, 0.0132], ["N", 0.8334, 0.0038, 0.0139], ["N", 0.6741, 0.1666, 0.0127], ["N", 0.8319, 0.4959, 0.0134], ["N", 0.9986, 0.833, 0.0125], ["N", 0.0055, 0.3361, 0.0133], ["Ga", 0.1671, 0.6677, 0.0549], ["Ga", 0.3321, 0.0003, 0.0541], ["Ga", 0.1659, 0.1654, 0.0531], ["Ga", 0.3326, 0.4994, 0.0549], ["Ga", 0.4988, 0.8343, 0.0554], ["Ga", 0.5005, 0.3327, 0.054], ["Ga", 0.6668, 0.667, 0.0547], ["Ga", 0.8345, 0.0015, 0.0547], ["Ga", 0.668, 0.1665, 0.054], ["Ga", 0.8324, 0.4986, 0.0547], ["Ga", 0.0009, 0.8345, 0.054], ["Ga", 0.0009, 0.3331, 0.0545], ["N", 0.0, 0.5, 0.068], ["N", 0.1667, 0.8333, 0.068], ["N", 0.0, 0.0, 0.068], ["N", 0.1667, 0.3333, 0.068], ["N", 0.3333, 0.6667, 0.068], ["N", 0.3333, 0.1667, 0.068], ["N", 0.5, 0.5, 0.068], ["N", 0.6667, 0.8333, 0.068], ["N", 0.5, 0.0, 0.068], ["N", 0.6667, 0.3333, 0.068], ["N", 0.8333, 0.6667, 0.068], ["N", 0.8333, 0.1667, 0.068], ["Ga", 0.0, 0.5, 0.1091], ["Ga", 0.1667, 0.8333, 0.1091], ["Ga", 0.0, 0.0, 0.1091], ["Ga", 0.1667, 0.3333, 0.1091], ["Ga", 0.3333, 0.6667, 0.1091], ["Ga", 0.3333, 0.1667, 0.1091], ["Ga", 0.5, 0.5, 0.1091], ["Ga", 0.6667, 0.8333, 0.1091], ["Ga", 0.5, 0.0, 0.1091], ["Ga", 0.6667, 0.3333, 0.1091], ["Ga", 0.8333, 0.6667, 0.1091], ["Ga", 0.8333, 0.1667, 0.1091], ["N", 0.1667, 0.6667, 0.1226], ["N", 0.3333, 1.0, 0.1226], ["N", 0.1667, 0.1667, 0.1226], ["N", 0.3333, 0.5, 0.1226], ["N", 0.5, 0.8333, 0.1226], ["N", 0.5, 0.3333, 0.1226], ["N", 0.6667, 0.6667, 0.1226], ["N", 0.8333, 1.0, 0.1226], ["N", 0.6667, 0.1667, 0.1226], ["N", 0.8333, 0.5, 0.1226], ["N", 0.0, 0.8333, 0.1226], ["N", 1.0, 0.3333, 0.1226], ["Ga", 0.1667, 0.6667, 0.1637], ["Ga", 0.3333, 1.0, 0.1637], ["Ga", 0.1667, 0.1667, 0.1637], ["Ga", 0.3333, 0.5, 0.1637], ["Ga", 0.5, 0.8333, 0.1637], ["Ga", 0.5, 0.3333, 0.1637], ["Ga", 0.6667, 0.6667, 0.1637], ["Ga", 0.8333, 1.0, 0.1637], ["Ga", 0.6667, 0.1667, 0.1637], ["Ga", 0.8333, 0.5, 0.1637], ["Ga", 0.0, 0.8333, 0.1637], ["Ga", 1.0, 0.3333, 0.1637], ["N", 0.0, 0.5, 0.1772], ["N", 0.1667, 0.8333, 0.1772], ["N", 0.0, 0.0, 0.1772], ["N", 0.1667, 0.3333, 0.1772], ["N", 0.3333, 0.6667, 0.1772], ["N", 0.3333, 0.1667, 0.1772], ["N", 0.5, 0.5, 0.1772], ["N", 0.6667, 0.8333, 0.1772], ["N", 0.5, 0.0, 0.1772], ["N", 0.6667, 0.3333, 0.1772], ["N", 0.8333, 0.6667, 0.1772], ["N", 0.8333, 0.1667, 0.1772], ["Ga", 0.0, 0.5, 0.2183], ["Ga", 0.1667, 0.8333, 0.2183], ["Ga", 0.0, 0.0, 0.2183], ["Ga", 0.1667, 0.3333, 0.2183], ["Ga", 0.3333, 0.6667, 0.2183], ["Ga", 0.3333, 0.1667, 0.2183], ["Ga", 0.5, 0.5, 0.2183], ["Ga", 0.6667, 0.8333, 0.2183], ["Ga", 0.5, 0.0, 0.2183], ["Ga", 0.6667, 0.3333, 0.2183], ["Ga", 0.8333, 0.6667, 0.2183], ["Ga", 0.8333, 0.1667, 0.2183], ["N", 0.1667, 0.6667, 0.2317], ["N", 0.3333, 1.0, 0.2317], ["N", 0.1667, 0.1667, 0.2317], ["N", 0.3333, 0.5, 0.2317], ["N", 0.5, 0.8333, 0.2317], ["N", 0.5, 0.3333, 0.2317], ["N", 0.6667, 0.6667, 0.2317], ["N", 0.8333, 1.0, 0.2317], ["N", 0.6667, 0.1667, 0.2317], ["N", 0.8333, 0.5, 0.2317], ["N", 0.0, 0.8333, 0.2317], ["N", 1.0, 0.3333, 0.2317], ["H", 0.3333, 1.0, 0.2532], ["H", 0.1667, 0.1667, 0.2532], ["H", 0.3333, 0.5, 0.2532], ["H", 0.5, 0.8333, 0.2532], ["H", 0.6667, 0.6667, 0.2532], ["H", 0.6667, 0.1667, 0.2532], ["H", 0.8333, 0.5, 0.2532], ["H", 0.0, 0.8333, 0.2532], ["H", 1.0, 0.3333, 0.2532], ["O", 0.1532, 0.345, 0.6312], ["Al", 0.0427, 0.2898, 0.9342], ["O", 0.1348, 0.9282, 0.7762], ["O", 0.8866, 0.2648, 0.9018], ["O", 0.1023, 0.7265, 0.8191], ["Al", 0.8454, 0.4929, 0.9476], ["Al", 0.4937, 0.3325, 0.7949], ["O", 0.8285, 0.1837, 0.6301], ["Al", 0.2297, 0.9895, 0.7463], ["O", 0.7987, 0.9403, 0.7271], ["O", 0.8283, 0.9975, 0.9062], ["Al", 0.7947, 0.5799, 0.7809], ["Sn", 0.115, 0.9757, 0.6523], ["Al", 0.267, 0.512, 0.6511], ["O", 0.7738, 0.1712, 0.7281], ["O", 0.8325, 0.6374, 0.9617], ["O", 0.5863, 0.5748, 0.8686], ["Al", 0.1137, 0.7664, 0.7842], ["Al", 0.7765, 0.9973, 0.9447], ["Al", 0.4157, 0.1753, 0.6949], ["O", 0.2451, 0.7213, 0.9033], ["Al", 0.5111, 0.8117, 0.6453], ["Al", 0.1817, 0.4913, 0.7129], ["O", 0.5389, 0.7816, 0.7736], ["O", 0.0026, 0.5045, 0.9624], ["O", 0.0228, 0.4822, 0.7237], ["O", 0.4549, 0.9002, 0.8154], ["O", 0.2824, 0.1392, 0.7236], ["O", 0.8341, 0.6967, 0.6269], ["O", 0.7899, 0.4554, 0.7247], ["O", 0.4952, 0.4238, 0.726], ["Al", 0.9887, 0.1938, 0.6445], ["O", 0.3984, 0.8189, 0.6717], ["O", 0.644, 0.0836, 0.7711], ["Sn", 0.4485, 0.573, 0.8393], ["O", 0.6273, 0.7878, 0.8284], ["O", 0.8553, 0.7144, 0.7217], ["O", 0.4789, 0.0556, 0.9657], ["O", 0.9962, 0.5141, 0.6293], ["Al", 0.4923, 0.0357, 0.7905], ["Al", 0.9828, 0.441, 0.8924], ["Al", 0.4905, 0.7751, 0.701], ["Al", 0.8233, 0.9671, 0.6891], ["O", 0.4009, 0.0203, 0.7588], ["O", 0.344, 0.6824, 0.9629], ["O", 0.1686, 0.8177, 0.7278], ["O", 0.5506, 0.213, 0.721], ["Al", 0.8655, 0.6445, 0.8965], ["O", 0.8192, 0.9883, 0.7836], ["O", 0.8954, 0.1738, 0.9593], ["Al", 0.5566, 0.3474, 0.8959], ["Al", 0.9891, 0.0033, 0.8998], ["O", 0.1875, 0.355, 0.9596], ["O", 0.6224, 0.0417, 0.864], ["Al", 0.5374, 0.8685, 0.8441], ["O", 0.9352, 0.883, 0.6756], ["O", 0.4298, 0.6203, 0.9148], ["O", 0.9018, 0.9359, 0.9606], ["O", 0.7045, 0.3293, 0.9586], ["Al", 0.5064, 0.6963, 0.948], ["O", 0.4948, 0.9534, 0.6268], ["O", 0.5314, 0.4853, 0.6252], ["O", 0.3495, 0.6548, 0.6274], ["Al", 0.5714, 0.0818, 0.737], ["O", 0.8608, 0.6493, 0.8612], ["O", 0.5336, 0.4577, 0.8222], ["Al", 0.6903, 0.8222, 0.7922], ["Al", 0.4924, 0.3207, 0.6409], ["O", 0.2167, 0.3668, 0.7253], ["O", 0.1025, 0.1829, 0.9163], ["O", 0.463, 0.3342, 0.6764], ["O", 0.4806, 0.5282, 0.9631], ["Al", 0.3494, 0.3644, 0.9478], ["O", 0.6611, 0.051, 0.9284], ["O", 0.6712, 0.7257, 0.9292], ["Al", 0.386, 0.7286, 0.7917], ["O", 0.6903, 0.5177, 0.9101], ["O", 0.4224, 0.7193, 0.8636], ["O", 0.4918, 0.9122, 0.7232], ["O", 0.2847, 0.4444, 0.8686], ["O", 0.5398, 0.1292, 0.6687], ["O", 0.998, 0.4975, 0.8593], ["O", 0.149, 0.8064, 0.9608], ["Al", 0.5918, 0.156, 0.9404], ["O", 0.6644, 0.3681, 0.8634], ["O", 0.2827, 0.0198, 0.6756], ["Sn", 0.536, 0.1687, 0.8546], ["Al", 0.5671, 0.5854, 0.9056], ["Al", 0.62, 0.3802, 0.736], ["Al", 0.9674, 0.6061, 0.8378], ["Al", 0.8603, 0.702, 0.6848], ["O", 0.3523, 0.2833, 0.7744], ["O", 0.9751, 0.6364, 0.6849], ["O", 0.138, 0.4904, 0.6755], ["O", 0.6455, 0.3121, 0.6284], ["O", 0.319, 0.6608, 0.719], ["O", 0.4193, 0.379, 0.9121], ["O", 0.6444, 0.4107, 0.7726], ["Al", 0.9918, 0.5093, 0.6651], ["Al", 0.7786, 0.0507, 0.7544], ["O", 0.6471, 0.8769, 0.6757], ["O", 0.933, 0.5483, 0.9142], ["O", 0.8081, 0.5411, 0.8162], ["O", 0.0215, 0.0569, 0.628], ["O", 0.6318, 0.8607, 0.9653], ["Al", 0.6679, 0.6481, 0.6389], ["Al", 0.3179, 0.3055, 0.7397], ["O", 0.3381, 0.1801, 0.6271], ["O", 0.4033, 0.2262, 0.8708], ["O", 0.5814, 0.6856, 0.716], ["O", 0.5048, 0.1778, 0.813], ["Al", 0.5192, 0.5234, 0.6943], ["Al", 0.6923, 0.5238, 0.8446], ["Al", 0.3935, 0.9635, 0.6568], ["O", 0.9591, 0.6347, 0.7656], ["O", 0.9363, 0.819, 0.9107], ["Al", 0.8523, 0.342, 0.7143], ["O", 0.0948, 0.0674, 0.87], ["O", 0.63, 0.7773, 0.6257], ["O", 0.3506, 0.2234, 0.9615], ["Al", 0.7352, 0.7585, 0.7368], ["O", 0.6842, 0.6049, 0.6738], ["O", 0.2611, 0.7433, 0.7721], ["Al", 0.838, 0.7776, 0.9427], ["Al", 0.7451, 0.0976, 0.8959], ["Al", 0.314, 0.7973, 0.7365], ["O", 0.5683, 0.2035, 0.9066], ["Sn", 0.2411, 0.2543, 0.8821], ["Al", 0.709, 0.2271, 0.652], ["O", 0.7379, 0.7051, 0.7736], ["Al", 0.3011, 0.6057, 0.8906], ["Sn", 0.1768, 0.6673, 0.941], ["O", 0.1902, 0.8758, 0.6301], ["O", 0.4152, 0.5659, 0.6726], ["Al", 0.9733, 0.6309, 0.727], ["O", 0.8388, 0.3433, 0.6763], ["O", 0.9437, 0.133, 0.6778], ["O", 0.3303, 0.5768, 0.8105], ["O", 0.1276, 0.4593, 0.9139]]}, "definitions": "The barrier for holes is the channel's valence edge less the insulator's, and that for electrons is the insulator's conduction edge less the channel's. By our own rule, the glass's valence edge passes over one filled level for every 20 anions, which in oxides usually puts it 0.2 to 0.7 eV under the highest, and with nitrogen can put it further. Its conduction edge passes over up to as many empty levels that are spread over fewer than ten atoms.", "run_times": ["r²SCAN and HSE06 on the channel's crystal (4 atoms): 11 s on 16 vCPUs (Intel Xeon).", "melt, quench and vibrations of the glass with PET-MAD, 6 runs (125 atoms): 1,728 to 5,541 s each on 4 vCPUs (AMD EPYC, Intel Xeon).", "r²SCAN relaxation of the glass in the DFT code, 6 runs (125 atoms): 141 to 239 s each on 16 vCPUs (AMD EPYC).", "levels of the glass in the DFT code, once with HSE06 and twice with dielectric-dependent PBE0, 6 runs (125 atoms): 172 to 336 s each on 16 vCPUs (AMD EPYC, Intel Xeon).", "melt and quench of the insulator on the channel with PET-MAD, 10 runs (307 atoms): 1,553 to 4,521 s each on 16 vCPUs (AMD EPYC).", "r²SCAN relaxation of the stack in the DFT code, 10 runs (397 atoms): 429 to 1,533 s each on 16 vCPUs (AMD EPYC, Intel Xeon)."]}